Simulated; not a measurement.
{"reaction": "Si(OH)(OtBu)3 + HF → SiF(OH)(OtBu)2 + tBuOH", "what": "Exchange of OtBu in tris(tert-butoxy)(hydroxy)silane with HF, in the gas", "ligands": {"OH": "hydroxo", "OtBu": "tert-butoxo"}, "about": "Each species is calculated as one uncharged molecule in vacuum, in its lowest form found, whatever its form in a real solid, liquid or vapour. Molecules are chosen to fill series, and some have never been made.", "series": ["Exchange of OtBu in Si(OH)(OtBu)3 with a co-reactant, in the gas"], "method": {"program": "The DFT code, in Gaussian basis sets, with all electrons and scalar relativity (X2C).", "structures": "Shapes, conformers and spins were searched with the learned potential OrbMol-v2. The lowest few of each spin were then relaxed in PBE0-D3(BJ), which also gave the harmonic vibrations. That used x2c-TZVPPall on C and H, and the energies' basis on other atoms.", "energies": "Single points on those structures, each with a search for lower electronic states, in x2c-TZVPPall (quadruple zeta from K on) with added diffuse functions, and with no counterpoise correction. Open shells are unrestricted, and so is a singlet where that lowers it. Each species has the spin that is lowest in ωB97M-V, which is the main method. ωB97M(2) is a double hybrid.", "thermal_terms": "An ideal gas at 1 bar, of rigid rotors with PBE0-D3(BJ)'s unscaled harmonic vibrations. The entropy of modes under about 100 cm⁻¹ is damped by Grimme's formula. Only one conformer counts, so entropies and free energies of floppy molecules are rough. All the methods share these terms, and the spin–orbit shift.", "charges_and_bond_orders": "Intrinsic charges and spin populations come from the DFT code's own form of intrinsic atomic orbitals, and bond orders are Wiberg–Mayer indices in similar orbitals.", "spin_orbit_coupling": "Only degenerate radicals' first-order lowering is counted, from their PBE0 orbitals, or for a free atom from the DFT code's built-in PBE atom."}, "check_against_measurements": "This reaction counts as unchecked, as the check had too few cases like it. On 30 measured exchange enthalpies (nearly all the mean, per ligand, of replacing all of a centre's halides, methyls or hydrides with HF or water), ωB97M-V is off by a mean of 5 kJ/mol (11%), and passes the marks that were set beforehand.", "check_of_the_search": "Of 139 random reactions that were searched again, with 2.5 times the effort and other random starts, 0 of 263 species and 2 of 32 saddles came out over 4 kJ/mol lower. The largest fall in a barrier was 41 kJ/mol (13%). The reaction enthalpies moved by a mean of 0.1 kJ/mol (0.04%). That leaves out 1 whose repeat hadn't ended.", "products_less_reactants": {"enthalpy_at_298_K_kJ_per_mol": {"ωB97M-V": -32.7, "PBE0-D3(BJ)": -33.9, "r²SCAN-D4": -39.6, "ωB97M(2)": -34.3}, "agreement": "The 4 values agree on its sign. They span 7 kJ/mol, or 21% of ωB97M-V's.", "no_value": {"CCSD(T)": "A run failed, or lacked memory."}, "its_parts_kJ_per_mol": {"ωB97M-V electronic energy": -34.9, "spin–orbit shift": 0.0, "PBE0-D3(BJ) zero-point energy": 5.7, "heating to 298 K": -3.5}, "PBE0-D3(BJ)_entropy_at_298_K_J_per_mol_K": 55, "ωB97M-V_Gibbs_energy_at_1_bar_kJ_per_mol": {"298 K": -49, "500 K": -61, "700 K": -73}, "D3(BJ)_dispersion's_part_of_PBE0's_value_kJ_per_mol": 21.0}, "barrier": {"path": "One step, in the reactant's spin, in which one molecule of the co-reactant binds to the centre, and passes a hydrogen to the leaving ligand's donor atom. No other mechanism was searched, and one may be faster. Any complex of the two reactants isn't calculated here. Where a Lewis acid meets a base such as NH3 or H2O, the barrier from their complex can be higher by 100 kJ/mol or more.", "search": "It's the lowest found in 48 tries with the learned potential OrbMol-v2, refined in PBE0-D3(BJ). Only the potential's own saddle, which lies close by, was followed downhill to both sides.", "check_against_measurements": "This kind of step is unchecked, as the check had no such case. A check on 9 measured activation energies (of β-hydride elimination from alkyls of B, Al and Ga, and of the decay of SiH4, Si2H6 and GeH4) missed its marks, as only 5 gave a saddle in PBE0. With ωB97M-V added for such saddles, 9 of the same cases give one, and ωB97M-V is off by a mean of 10 kJ/mol (6.3%), and most on Si2H6, whose saddle lies under its products. Its changes between like molecules are 83% off, and too few are clear for a verdict.", "from_the_separate_reactants_to_the_saddle_without_tunnelling": {"enthalpy_at_298_K_kJ_per_mol": {"ωB97M-V": 48.7, "PBE0-D3(BJ)": 50.7, "r²SCAN-D4": 41.8, "ωB97M(2)": 54.4}, "agreement": "The 4 values agree on its sign. They span 13 kJ/mol, or 26% of ωB97M-V's.", "its_parts_kJ_per_mol": {"ωB97M-V electronic energy": 47.0, "spin–orbit shift": 0.0, "PBE0-D3(BJ) zero-point energy": 8.9, "heating to 298 K": -7.2}, "PBE0-D3(BJ)_entropy_at_298_K_J_per_mol_K": -166, "ωB97M-V_Gibbs_energy_at_1_bar_kJ_per_mol": {"298 K": 98, "500 K": 132, "700 K": 166}, "D3(BJ)_dispersion's_part_of_PBE0's_value_kJ_per_mol": -9.2}, "saddle_in_PBE0-D3(BJ)": {"imaginary_wavenumber_cm⁻¹": 301, "breaking": [{"bond": "F–H", "length_Å": 1.357, "order": 0.21}, {"bond": "Si–O", "length_Å": 1.775, "order": 0.52}], "forming": [{"bond": "O–H", "length_Å": 1.046, "order": 0.58}, {"bond": "Si–F", "length_Å": 2.102, "order": 0.24}], "moving_hydrogen's_intrinsic_charge_e": 0.42, "centre's_intrinsic_charge_e": 1.78, "atoms_Å": "Si 0.000 0.000 0.000; O -0.115 -0.728 -1.456; H 0.577 -1.381 -1.572; C -2.890 2.432 -1.012; C -2.481 1.272 -0.116; C -2.939 1.520 1.314; C -3.074 -0.025 -0.647; O -1.056 1.249 -0.136; H -3.975 2.544 -1.030; H -2.537 2.262 -2.030; H -2.453 3.363 -0.647; H -4.028 1.575 1.367; H -2.597 0.714 1.963; H -2.532 2.463 1.683; H -2.804 -0.866 -0.007; H -4.163 0.046 -0.671; H -2.712 -0.229 -1.655; C 0.887 -1.934 2.905; C -0.352 -1.972 2.026; C -0.279 -3.113 1.024; C -1.599 -2.113 2.886; O -0.499 -0.715 1.364; H 1.779 -1.807 2.294; H 0.816 -1.108 3.616; H 0.977 -2.863 3.472; H 0.634 -3.050 0.434; H -1.140 -3.087 0.354; H -0.285 -4.070 1.550; H -1.564 -3.037 3.466; H -2.494 -2.131 2.262; H -1.678 -1.273 3.577; C 1.140 3.465 0.170; C 1.654 2.289 0.971; C 3.160 2.339 1.131; C 0.958 2.160 2.310; O 1.397 1.082 0.172; H 1.649 3.522 -0.793; H 0.071 3.364 -0.004; H 1.331 4.389 0.720; H 3.651 2.377 0.157; H 3.439 3.232 1.691; H 3.526 1.468 1.678; H 1.319 1.286 2.854; H -0.118 2.067 2.179; H 1.163 3.048 2.910; F 1.805 -1.072 0.106; H 2.036 0.258 0.248"}}, "rates": {"method": "Transition-state theory for this one path, with no tunnelling or recrossing, for a free precursor molecule in 100 Pa of the co-reactant. It's capped where the step or its reverse would outrun the collisions of hard spheres 5 Å across. Where the two bind by over about 90 kJ/mol, most of the precursor can be held as their complex, and reacts more slowly than this. It's the forward rate alone, in the high-pressure limit, so a small molecule at a reactor's pressure can be far slower, and a surface far faster. The rates aren't checked against measurements, and an error of 10 kJ/mol changes one 8-fold at 300 °C. The methods share their entropies, whose error can be tenfold too, and isn't in the spread.", "200 °C": {"log10_of_the_rate_per_s": {"ωB97M-V": -4.1, "PBE0-D3(BJ)": -4.3, "r²SCAN-D4": -3.3, "ωB97M(2)": -4.7}, "spread_across_methods_in_powers_of_ten": 1.4, "in_ωB97M-V": {"set_by": "the saddle", "ΔH_kJ_per_mol": 47, "log10_of_the_prefactor_of_exp(−ΔH/RT)_per_s": 1.1}}, "300 °C": {"log10_of_the_rate_per_s": {"ωB97M-V": -3.1, "PBE0-D3(BJ)": -3.3, "r²SCAN-D4": -2.5, "ωB97M(2)": -3.6}, "spread_across_methods_in_powers_of_ten": 1.1, "in_ωB97M-V": {"set_by": "the saddle", "ΔH_kJ_per_mol": 47, "log10_of_the_prefactor_of_exp(−ΔH/RT)_per_s": 1.2}}, "400 °C": {"log10_of_the_rate_per_s": {"ωB97M-V": -2.4, "PBE0-D3(BJ)": -2.5, "r²SCAN-D4": -1.8, "ωB97M(2)": -2.8}, "spread_across_methods_in_powers_of_ten": 1.0, "in_ωB97M-V": {"set_by": "the saddle", "ΔH_kJ_per_mol": 46, "log10_of_the_prefactor_of_exp(−ΔH/RT)_per_s": 1.2}}}, "species": [{"species": "Si(OH)(OtBu)3", "name": "tris(tert-butoxy)(hydroxy)silane", "formula": "C12H28O4Si", "spin": "singlet", "starts_relaxed": {"by the learned potential": 48, "by DFT, until clearly higher": 2}, "in_PBE0-D3(BJ)": {"bonds_to_the_centre": [{"ligand": "OH", "count": 1, "distances_Å": {"Si–O": 1.639}, "bond_order": 0.77, "relaxed_force_constant_N_per_m": 472, "ligand's_intrinsic_charge_e": -0.46}, {"ligand": "OtBu", "count": 3, "distances_Å": {"Si–O": 1.623}, "bond_order": 0.78, "relaxed_force_constant_N_per_m": 485, "ligand's_intrinsic_charge_e": -0.44}], "angles_degrees": {"O–Si–O": [105, 107, 108, 114, 115]}, "centre's_charge_e": {"intrinsic": 1.78, "Bader": 3.28}, "dipole_moment_D": 0.44, "highest_filled_level_eV": -7.74, "orbital_gap_eV": 7.48, "zero_point_energy_kJ_per_mol": 1038.4, "entropy_at_298_K_J_per_mol_K": 638, "strongest_harmonic_infrared_bands_[cm⁻¹,km/mol]": [[884, 194], [1089, 345], [1099, 472], [1222, 333], [3138, 238]], "atoms_Å": "Si 0.000 0.000 0.000; O -0.247 -1.036 -1.246; H 0.139 -0.768 -2.079; C -2.953 2.568 -0.292; C -2.403 1.340 0.413; C -2.469 1.514 1.922; C -3.161 0.095 -0.022; O -1.028 1.255 0.025; H -3.999 2.730 -0.025; H -2.884 2.447 -1.374; H -2.381 3.453 -0.007; H -3.505 1.619 2.251; H -2.027 0.652 2.422; H -1.921 2.409 2.222; H -2.773 -0.791 0.482; H -4.219 0.194 0.228; H -3.070 -0.053 -1.098; C 0.235 -2.096 3.307; C 0.250 -2.118 1.788; C 1.658 -2.375 1.276; C -0.715 -3.166 1.257; O -0.213 -0.828 1.379; H 0.910 -1.325 3.682; H -0.771 -1.878 3.670; H 0.549 -3.060 3.711; H 2.345 -1.605 1.633; H 1.682 -2.378 0.185; H 2.014 -3.344 1.629; H -0.417 -4.164 1.586; H -0.734 -3.147 0.167; H -1.723 -2.971 1.627; C 1.768 2.973 -0.349; C 2.164 1.700 0.383; C 3.648 1.425 0.216; C 1.805 1.795 1.859; O 1.493 0.596 -0.231; H 2.018 2.889 -1.408; H 0.695 3.143 -0.259; H 2.298 3.833 0.064; H 3.894 1.320 -0.841; H 4.241 2.240 0.634; H 3.922 0.499 0.725; H 2.063 0.871 2.379; H 0.738 1.978 1.990; H 2.352 2.617 2.325"}}, {"species": "HF", "name": "hydrogen fluoride", "formula": "HF", "smiles": "F", "spin": "singlet"}, {"species": "SiF(OH)(OtBu)2", "name": "bis(tert-butoxy)fluoro(hydroxy)silane", "formula": "C8H19FO3Si", "spin": "singlet", "starts_relaxed": {"by the learned potential": 40, "by DFT, until clearly higher": 2}, "in_PBE0-D3(BJ)": {"bonds_to_the_centre": [{"ligand": "F", "count": 1, "distances_Å": {"Si–F": 1.597}, "bond_order": 0.63, "relaxed_force_constant_N_per_m": 501, "ligand's_intrinsic_charge_e": -0.57}, {"ligand": "OH", "count": 1, "distances_Å": {"Si–O": 1.627}, "bond_order": 0.79, "relaxed_force_constant_N_per_m": 501, "ligand's_intrinsic_charge_e": -0.45}, {"ligand": "OtBu", "count": 2, "distances_Å": {"Si–O": 1.609}, "bond_order": 0.82, "relaxed_force_constant_N_per_m": 522, "ligand's_intrinsic_charge_e": -0.43}], "angles_degrees": {"F–Si–O": [108, 109, 110], "O–Si–O": [110, 111]}, "centre's_charge_e": {"intrinsic": 1.87, "Bader": 3.29}, "dipole_moment_D": 0.66, "highest_filled_level_eV": -8.17, "orbital_gap_eV": 7.89, "zero_point_energy_kJ_per_mol": 712.6, "entropy_at_298_K_J_per_mol_K": 542, "strongest_harmonic_infrared_bands_[cm⁻¹,km/mol]": [[898, 140], [1104, 166], [1114, 656], [1219, 180], [3141, 181]], "atoms_Å": "Si 0.000 0.000 0.000; F 0.355 -0.478 1.482; O 0.443 1.560 -0.137; H 1.369 1.770 -0.025; C 0.174 -3.121 -0.352; C 0.655 -2.242 -1.495; C 2.015 -2.700 -1.987; C -0.356 -2.231 -2.630; O 0.837 -0.892 -1.046; H 0.878 -3.089 0.482; H -0.805 -2.795 0.005; H 0.083 -4.156 -0.687; H 2.739 -2.685 -1.171; H 2.372 -2.038 -2.777; H 1.958 -3.716 -2.382; H -0.489 -3.236 -3.033; H -0.011 -1.577 -3.433; H -1.320 -1.865 -2.276; C -2.476 1.002 1.686; C -2.709 0.584 0.243; C -3.892 -0.361 0.143; C -2.909 1.799 -0.648; O -1.582 -0.152 -0.254; H -2.285 0.131 2.314; H -1.625 1.681 1.764; H -3.356 1.519 2.072; H -3.728 -1.241 0.768; H -4.807 0.133 0.472; H -4.026 -0.689 -0.888; H -3.050 1.486 -1.684; H -2.038 2.454 -0.600; H -3.788 2.363 -0.333"}}, {"species": "tBuOH", "name": "tert-butanol", "formula": "C4H10O", "smiles": "CC(C)(C)O", "spin": "singlet"}], "run_times": ["search over shapes, conformers and spins, with the learned potential OrbMol-v2, 4 runs (2 to 45 atoms): 10 to 345 s each on 4 vCPUs (AMD EPYC).", "PBE0-D3(BJ) relaxations and vibrations, in the DFT code, 2 runs (32 to 45 atoms): 190 to 445 s each on 16 vCPUs (AMD EPYC).", "single points in four functionals, with PBE0's charges and bond orders, in the DFT code, 3 runs (32 to 47 atoms): 151 to 390 s each on 16 vCPUs (AMD EPYC).", "PBE0-D3(BJ) relaxations and vibrations, in the DFT code, 2 runs (2 to 15 atoms): 4 to 30 s each on 4 vCPUs (AMD EPYC).", "single points in four functionals, with PBE0's charges and bond orders, in the DFT code, 2 runs (2 to 15 atoms): 9 to 38 s each on 4 vCPUs (AMD EPYC).", "CCSD(T), not tried on CPUs once it had given no value on a GPU: 2 s on 4 vCPUs (AMD EPYC).", "CCSD(T) in a triple-zeta basis, and MP2 in a quadruple-zeta one, in the DFT code (2 atoms): 3 s on 4 vCPUs (AMD EPYC).", "CCSD(T) in a triple-zeta basis, and MP2 in a quadruple-zeta one, in the DFT code (32 atoms): 48 s on one H200.", "CCSD(T) in a triple-zeta basis, and MP2 in a quadruple-zeta one, in the DFT code (15 atoms): 28 s on 16 vCPUs (AMD EPYC).", "search for the saddle point, with the learned potential OrbMol-v2 (47 atoms): 2,023 s on 4 vCPUs (AMD EPYC).", "PBE0-D3(BJ) saddle search and vibrations, in the DFT code (47 atoms): 612 s on 16 vCPUs (AMD EPYC)."]}